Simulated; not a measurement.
{"property": "core-level binding energies and their shifts (XPS)", "surface": "α-cristobalite SiO₂(101) with 4.9 single silanols per nm²", "species": "GaMe (methylgallium), adsorbed whole. Its Ga is near enough to the surface's O for a long or partial bond.", "structure_from": "r²SCAN+rVV10 in our DFT code relaxed it, after a search with a learned potential. It's the lowest structure found in which the adsorbate stays whole, but the search also met a lower product of a reaction. In that functional it lies at -0.75 eV from the clean slab and the free adsorbate.", "series": ["Core levels after adsorption of GaMe on the metals, nitrides and oxides that meet in selective deposition, changing the surface"], "slab": "The slab was cut from the bulk crystal, with two sheets of tetrahedra. Its lowest layers are held at the bulk's places, and their cut bonds are capped with H. Its top was annealed with the learned potential PET-MAD-S 1.6, and r²SCAN+rVV10 then chose among several forms. Here its cell has 64 O, 32 Si, 19 H, Ga and C in all, on 1.63 nm², which makes 0.61 of the added species per nm².", "definition": "A binding energy is the energy that takes one electron out of that atom's core shell, with the other electrons relaxed and the nuclei held, as in the main line of an X-ray photoelectron spectrum (XPS). It counts from the clean face's vacuum level, with the substrate's own lines held where they are on the clean face, as spectra are aligned in practice. A measured spectrum counts from the sample's Fermi level, and so lies several eV lower, so it's the distances between the lines here, the substrate's included, that compare with one. A shift is this line less the other, so that a positive one is a higher binding energy. Its initial-state part is the change in the depth of the shell's Kohn–Sham level without a hole, and its final-state part is the rest, which is negative where the hole is better screened. Satellites, multiplets and vibrations are left out.", "method": "Plane-wave PAW DFT in VASP 6.6.1, in r²SCAN, HSE06 and PBEsol, all on that one structure, with a cutoff of 450 eV, real-space projectors, Gaussian smearing of 0.05 eV, the Γ point, and the Coulomb kernel cut off across the vacuum. The PAW files are O, Si_GW, H, Ga_d and C. Each energy is the difference of two self-consistent total energies, with and without the hole (ΔSCF). The hole is spherical and has no spin, and the rest of the core is frozen. The runs have no spin. The electron leaves the slab. Our own classical correction turns the thin slab, with a hole in every cell, into a thick solid with one hole. It treats the hole as a charge in a layered dielectric (after Komsa and Pasquarello, Phys. Rev. Lett. 110, 095505, 2013), whose permittivity is the slab's own answer to a field in r²SCAN. With a hole the bands' fillings are held, with few or no empty bands, so VASP's warnings of too few bands and of their order are expected. The energy is minimised until a step gains under 3 meV, or for at most 16 steps (twice, if those still gain over 30), in PBEsol from the ground state's orbitals, and then in each other functional from the last one's. That aims at the state which grows out of the ground state, though where the hole pulls an empty level down, electrons can drift into it. Charges are Bader's, from critic2, and count the hole's own. They're only a rough guide to a shift, since a hole makes its atom's basin swell, and the border between two atoms of one element moves easily. So a species' gain of Bader electrons overstates what the hole draws from the slab, most of all where its atom is bonded to the surface. A bond here is a distance within about 0.4 Å of the sum of two covalent radii.", "scale": "The calculation gives only differences, so each functional is made to match one measured line of each element, which no shift depends on: Ga 2p3/2 at 1116.4 eV from the Fermi level in gallium (as given by the X-Ray Data Booklet), with HSE06 made to match r²SCAN on GaMe3 gas instead; C 1s at 290.84 eV in CH4 gas (as given by Wang and Chong, 2025); O 1s at 539.9 eV in H2O gas (as given by Ozaki et al., 2016); Si 2p3/2 at 107.1 eV in SiH4 gas (our estimate from the 107.3 eV that Ozaki et al., 2016 give for Si 2p, which we take for the doublet's centre). ", "known_errors": "Our lab check was on OH, water and small molecules on oxides, half of them on TiO₂. r²SCAN missed 14 measured shifts between two lines of one element in one sample by 0.30 eV on average, or 11% of their mean size (HSE06 by 0.31 eV and PBEsol by 0.29 eV), and by 1.1 at most, and had the right sign in 14 of the 14 of 0.2 eV or more. It missed 4 distances between lines of unlike elements by 0.34 eV on average, or 0.16% (HSE06 by 0.26 eV and PBEsol by 0.53 eV), and by 0.5 at most. That met our own marks. It had no case like this one, with such a species on this sort of substrate, so these values' errors may be larger. The scale of Ga is set in a metallic crystal, and carries over to other materials less well. On such scales r²SCAN's binding energies of gases were off from measurements by -0.1 to +0.1 eV for Sn, -1.2 to -0.3 eV for Ti, -1.1 to -0.3 eV for Cr, +0.3 to +0.4 eV for Fe and +0.2 to +0.9 eV for Co (at most 0.3%), and no other element was tested. A distance between such a line and another element's has that error too, and shifts between like compounds should be surer. On the molecules by which we chose the PAW files, r²SCAN's shifts differed on average from those of all-electron PySCF, whose whole core relaxes, by 0.04 eV for Ga (2%; 4 molecules; 0.29 eV in the final-state part alone), 0.05 eV for C (1%; 10 molecules; 0.03 eV in the final-state part alone), 0.03 eV for O (2%; 8 molecules; 0.05 eV in the final-state part alone) and 0.18 eV for Si (7%; 6 molecules; 0.11 eV in the final-state part alone). In tests on a few insulators and semiconductors, a line moved by 0.03 eV on average and 0.16 at most with the holes twice as far apart, at the same coverage (21 holes, in PBEsol); by 0.03 eV on average and 0.10 at most with a thicker slab (9 holes, in PBEsol); by 0.01 eV on average and 0.08 at most with a finer k-mesh (15 holes, in PBEsol); by 0.03 eV on average and 0.13 at most with a cutoff of 600 eV and exact projectors (9 holes, in r²SCAN). Between our thin slabs of one compound, the distance of the substrate's own lines from each other varies by up to about 0.4 eV (0.7 in SrTiO₃). No shift of a surface species from a free molecule was checked against measurements, and such a one also has the error of the face's vacuum level. The lines are for this coverage, and include the field of the species in the other cells. In three PBEsol tests outside metals, a quarter of the coverage moved a line by 0.14 to 0.37 eV, or 14 to 27% of the species' change to the vacuum level. A line also depends on its structure: bonds 0.02 Å shorter moved one molecule's Hf 4f by 0.22 eV.", "substrate": {"about": "Its own lines are of a hole on one atom near the clean slab's middle, which is only 4 Å under its outermost atoms, moved by their initial-state shifts to the mean of that element's atoms there.", "binding_energy_eV": {"Si 2p3/2": {"r²SCAN": 108.64, "HSE06": 108.69, "PBEsol": 108.4}, "O 1s": {"r²SCAN": 537.97, "HSE06": 537.95, "PBEsol": 537.94}}, "electronic_permittivity_in_the_slab's_middle_in_r²SCAN": 2.2, "change_of_the_vacuum_level_from_the_clean_face's_in_r²SCAN_eV": 0.0}, "lines": [{"line": "Ga 2p3/2", "atom": "Ga1", "which_is": "Ga in GaMe (which has no bond to the surface), bonded to C", "atoms_like_it_with_itself": 1, "bond_lengths_ang": {"C": [2.03]}, "height_over_the_clean_face's_outermost_heavy_atom_ang": 1.2, "binding_energy_eV": {"r²SCAN": 1122.72, "HSE06": 1122.73, "PBEsol": 1122.63}, "shifts": [{"from": "free GaMe's Ga bonded to C", "eV": {"r²SCAN": -1.62, "HSE06": -1.59, "PBEsol": -1.67}, "initial-state_part_in_r²SCAN_eV": -0.42, "final-state_part_in_r²SCAN_eV": -1.2}], "in_r²SCAN": {"bader_charge_without_and_with_the_hole_e": [0.59, 1.15], "species'_gain_of_bader_electrons_with_the_hole": 0.23, "correction_for_the_hole's_images_already_included_eV": 2.18}}, {"line": "C 1s", "atom": "C2", "which_is": "C in GaMe (which has no bond to the surface), bonded to 3 H and Ga", "atoms_like_it_with_itself": 1, "bond_lengths_ang": {"H": [1.09, 1.1, 1.1], "Ga": [2.03]}, "height_over_the_clean_face's_outermost_heavy_atom_ang": 2.3, "binding_energy_eV": {"r²SCAN": 288.6, "HSE06": 288.61, "PBEsol": 288.7}, "shifts": [{"from": "free GaMe's C bonded to 3 H and Ga", "eV": {"r²SCAN": -0.69, "HSE06": -0.67, "PBEsol": -0.7}, "initial-state_part_in_r²SCAN_eV": 0.11, "final-state_part_in_r²SCAN_eV": -0.8}], "in_r²SCAN": {"bader_charge_without_and_with_the_hole_e": [-0.43, -1.19], "species'_gain_of_bader_electrons_with_the_hole": 0.14, "correction_for_the_hole's_images_already_included_eV": 2.26}}], "agreement_of_the_functionals": {"shifts_whose_sign_they_agree_on": 2, "shifts_whose_sign_they_disagree_on": 0, "their_mean_span": "0.05 eV, or 4% of the shifts' mean size"}, "structure": {"about": "In Å, with z along the outward normal. The atoms with lines are numbered, and the rest of the species and the slab's nearest atoms follow.", "cell_ang": [[12.857, 0.0, 0.0], [-2.052, 12.692, 0.0], [0.0, 0.0, 22.0]], "atoms": ["Ga1 0.00 0.00 0.00", "C2 1.72 -0.07 1.06", "H 1.75 0.76 1.78", "H 1.78 -1.00 1.64", "H 2.64 -0.01 0.46", "H 2.15 -1.59 -1.14", "H 1.93 1.91 -0.61", "H -1.93 1.02 -0.92", "O 1.11 1.91 -1.12", "O 1.24 -1.65 -1.47", "O 4.50 -1.39 -1.22", "O -2.52 1.53 -1.53", "H 4.90 -2.25 -1.04", "O 3.56 0.23 -2.96"]}, "run_times": ["the ground state of a slab in VASP, in PBEsol and then r²SCAN and then HSE06, with its answer to a field (117 atoms): 1,286 s on 16 vCPUs (AMD EPYC).", "a core hole of a slab in VASP, in PBEsol and then r²SCAN and then HSE06, 2 runs (117 atoms): 560 to 663 s each on 16 vCPUs (Intel Xeon)."]}